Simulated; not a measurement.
{"material": "Fm-3m ScSe(100) on P4/mmm FePt(001)", "family": "joints between two conductors", "design": {"substrate": "FePt", "film": "ScSe", "fit": 1}, "method": "One abrupt interface between two stoichiometric slabs in vacuum, at 0 K, with the film strained to the substrate. Indices are on the axes of each space group's standard setting. Each crystal was relaxed beforehand in r²SCAN+rVV10 in VASP. The learned potential PET-MAD ranked its faces and endings, and with D3 chose the arrangement, and but for magnetic metals and some other magnets set the film's thinning and inner displacements and each slab's far face, which DFT holds as they are. r²SCAN+rVV10 in our DFT code (PAW, 480 eV, dipole correction) relaxed up to 6 Å on each side of the interface, and the same atoms of each slab alone, for up to three pairs of endings. The values are those of the pair with the highest work of separation less the cost of its two cuts, which is the potential's less what the bare slabs gain in DFT.", "check_against_measurements": {"summary": "The works were compared with published values for 30 pairs. The 6 pairs of solid elements, whose values rest on estimated surface energies, were 0.27 J/m² off (root mean square), but the 24 of a metal on a carbide, nitride or boride, mostly measured as liquid drops and then raised by 28% (the median by which the solid metals' calculated surface energies exceed their liquids' measured surface tensions), were 1.3 J/m² too high on average, and their differences hardly beat predicting none (1.15 against 1.26 J/m²). The work functions of 41 faces, nearly all of elements, were 0.31 eV off, and 0.11 eV too low on average. Works between other compounds, and the distance, are unchecked. About a fifth of the library was added after this comparison: most of its magnets, ordered alloys and semimetals, every crystal of over 24 atoms, and those with Pr, Nd or a noble gas.", "properties": {"work of separation": {"bar": "missed, with an error in a change of 1.18 J/m², against a bar of 0.45 and 1.44 for predicting no change", "least_change_taken_as_resolved": "1.45 J/m²"}, "contact potential": {"bar": "missed, with an error in a change of 0.41 eV, against a bar of 0.30 and 0.82 for predicting no change", "least_change_taken_as_resolved": "0.45 eV"}}}, "warnings": ["Nothing tests how far the two crystals would react in time, or whether this interface could be grown. Other faces, endings or oxygen contents can give very different values."], "substrate": {"formula": "FePt", "space_group": "P4/mmm", "lattice_lengths_A": [2.727, 2.727, 3.709], "face": "(001)", "cells_in_the_ending": 1, "outer_planes_before_relaxing": "Pt, Fe at 1.9 Å", "on_the_relaxed_bare_face": "each element's outermost atom lies at a depth of 0.0 Å for Pt and 1.8 Å for Fe", "bare_work_function_eV": 5.15}, "film": {"formula": "ScSe", "space_group": "Fm-3m", "lattice_lengths_A": [5.454, 5.454, 5.454], "face": "(100)", "cells_in_the_ending": 1, "outer_planes_before_relaxing": "ScSe, ScSe at 2.7 Å", "on_the_relaxed_bare_face": "each element's outermost atom lies at a depth of 0.0 Å for Se and 0.4 Å for Sc", "note": "The lattice lengths are the unstrained crystal's, and the bare levels the strained film's.", "bare_work_function_eV": 3.01}, "fit": "1 cell of ScSe(100) on 2 of FePt(001), with [01-1] along [110], in 14.9 Å² and 26 atoms; the film is strained by +0.0% and +0.0% in the plane and +0.2% along its normal", "values": {"work_of_separation_J_per_m2": 2.77, "shortest_distance_across_A": 2.78, "contact_potential_eV": -2.14}, "standard_errors": {}, "definitions": {"work_of_separation_J_per_m2": "The energy to part the interface into two relaxed slabs, with the film still strained.", "shortest_distance_across_A": "The shortest distance between an atom of the substrate and one of the film.", "contact_potential_eV": "The film's work function less the substrate's, on the bare faces that join."}, "search": ["the learned potential PET-MAD, with D3's dispersion, relaxed 32 placings of 2 pairs of endings, and has a work of separation of 2.79 J/m² for this one", "FePt ends, before relaxing and in one cell of its face, in Pt, Fe at 1.9 Å", "ScSe ends, before relaxing and in one cell of its face, in ScSe, ScSe at 2.7 Å", "the potential has no spin, and was given Cr in place of Fe", "in the search, ferromagnetic FePt kept its bulk's structure throughout"], "other_endings": ["in the same DFT with FePt ending in Fe, Pt at 1.9 Å, which ranks 0.61 J/m² behind: contact potential −1.51 eV and work of separation 2.22 J/m², with a bare work function of 4.52 eV for FePt and Se–Fe nearest across (its joined cell's furthest atom, of Sc, moved 0.19 Å)"], "bonding": "shortest distance across 2.78 Å (Sc–Pt, the film's atom first); contacts within 1.17 times their covalent radii and 0.7 Å of both atoms' shortest: Sc–Pt 26.9 per nm² at 2.78–2.82 Å", "structure": {"cell_A": [[2.727, 2.727, 0.0], [-2.727, 2.727, 0.0], [0.0, 0.0, 40.32]], "symbols": "Fe Pt Fe Pt Fe Pt Fe Pt Fe Pt Fe Pt Fe Pt Fe Pt Sc Se Sc Se Sc Se Sc Se Sc Se", "substrate_atoms": 16, "positions_from_the_learned_potential_A": [[0.0, 0.0, 6.63], [1.36, 1.36, 8.48], [0.0, 0.0, 10.34], [1.36, 1.36, 12.19], [0.0, 0.0, 14.05], [1.36, 1.36, 15.9], [0.0, 0.0, 17.75], [1.36, 1.36, 19.61], [0.0, 2.73, 6.63], [-1.36, 1.36, 8.48], [0.0, 2.73, 10.34], [-1.36, 1.36, 12.19], [0.0, 2.73, 14.05], [-1.36, 1.36, 15.9], [0.0, 2.73, 17.75], [-1.36, 1.36, 19.61], [0.04, 2.71, 33.33], [-2.69, 2.7, 33.69], [-2.69, 2.7, 30.91], [0.04, 2.7, 30.77], [0.04, 2.71, 28.12], [-2.68, 2.71, 28.12], [-2.67, 2.71, 25.39], [0.05, 2.71, 25.39], [0.06, 2.71, 21.69], [-2.68, 2.7, 22.73]], "relaxed_positions_A": [[0.0, 0.0, 6.63], [1.36, 1.36, 8.48], [0.0, 0.0, 10.34], [1.36, 1.36, 12.19], [0.0, 0.0, 14.05], [1.36, 1.36, 15.9], [-0.01, 0.0, 17.76], [1.36, 1.36, 19.55], [0.0, 2.73, 6.63], [-1.36, 1.36, 8.48], [0.0, 2.73, 10.34], [-1.36, 1.36, 12.19], [0.0, 2.73, 14.05], [-1.36, 1.36, 15.9], [0.01, 2.72, 17.72], [-1.37, 1.37, 19.55], [0.03, 2.71, 33.21], [-2.7, 2.7, 33.57], [-2.69, 2.7, 30.79], [0.03, 2.7, 30.64], [0.04, 2.71, 28.0], [-2.69, 2.71, 28.0], [-2.69, 2.71, 25.26], [0.04, 2.71, 25.27], [0.04, 2.72, 21.58], [-2.7, 2.71, 22.62]], "largest_force_eV_per_A": 0.048}, "run_times": ["structure search with the learned potential PET-MAD and D3 (26 atoms): 74 s on 16 vCPUs (AMD EPYC).", "r²SCAN+rVV10 relaxation of a slab in our DFT code, 5 runs (10 to 26 atoms): 24 to 225 s each on 16 vCPUs (AMD EPYC, Intel Xeon).", "r²SCAN+rVV10 single point of a slab in our DFT code, 5 runs (10 to 26 atoms): 20 to 135 s each on 16 vCPUs (AMD EPYC, Intel Xeon)."]}